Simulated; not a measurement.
{"formula": "Sr5Cr3O12Cl", "space_group": "P6_3", "property": "electric field gradients and quadrupole couplings", "method": {"name": "r²SCAN+U (U = 1 eV on Cr)", "program": "dft", "known_error": "In our tests on 74 crystals, none a known magnet or with a U, 83 quadrupole couplings lay typically 10% from the measured ones, but small ones can be far off, and in four salts with nearly degenerate d orbitals Fe's Mössbauer splittings were mostly 1.6 to 3 times too large."}, "notes": ["The gradients are for atoms at rest. Vzz is the tensor's principal value of largest size. A coupling is the size of eQVzz/h, for the isotope's tabulated quadrupole moment Q (Stone, IAEA, INDC(NDS)-0833, 2021). A site's number counts its element's sites in the structure's order.", "The gradients are those of the magnetic state, whose order, uneven filling of the orbitals or slight distortion can give a site a gradient or an asymmetry that the structure's symmetry forbids. Where it makes a site's atoms differ, the largest is given. An NQR line leaves out the hyperfine field of that order, which would split it.", "The remaining notes are on the crystal's structure and ground state.", "r²SCAN+U can choose the wrong magnetic order, or give one to a crystal that really has none."], "caution": "Some of these results are doubtful; see the notes after them.", "values": {"sites": {"Sr1": {"Vzz_1e21_V_per_m2": -4.94, "asymmetry": 0.0, "isotope": "87Sr", "quadrupole_coupling_size_MHz": 36.5, "highest_NQR_line_MHz": 6.08}, "Sr2": {"Vzz_1e21_V_per_m2": -4.48, "asymmetry": 0.0, "isotope": "87Sr", "quadrupole_coupling_size_MHz": 33.1, "highest_NQR_line_MHz": 5.51}, "Sr3": {"Vzz_1e21_V_per_m2": -6.22, "asymmetry": 0.51, "isotope": "87Sr", "quadrupole_coupling_size_MHz": 45.8, "highest_NQR_line_MHz": 7.48}, "Cr": {"Vzz_1e21_V_per_m2": -7.98, "asymmetry": 0.96, "isotope": "53Cr", "quadrupole_coupling_size_MHz": 28.9, "highest_NQR_line_MHz": 16.5}, "Cl": {"Vzz_1e21_V_per_m2": 2.75, "asymmetry": 0.0, "Vzz_axis": "along c", "isotope": "35Cl", "quadrupole_coupling_size_MHz": 5.44, "highest_NQR_line_MHz": 2.72}, "O1": {"Vzz_1e21_V_per_m2": -4.42, "asymmetry": 0.8, "isotope": "17O", "quadrupole_coupling_size_MHz": 2.74, "highest_NQR_line_MHz": 0.748}, "O2": {"Vzz_1e21_V_per_m2": -4.71, "asymmetry": 0.55, "isotope": "17O", "quadrupole_coupling_size_MHz": 2.92, "highest_NQR_line_MHz": 0.831}, "O3": {"Vzz_1e21_V_per_m2": 3.95, "asymmetry": 0.99, "isotope": "17O", "quadrupole_coupling_size_MHz": 2.44, "highest_NQR_line_MHz": 0.648}, "O4": {"Vzz_1e21_V_per_m2": 3.42, "asymmetry": 0.85, "isotope": "17O", "quadrupole_coupling_size_MHz": 2.12, "highest_NQR_line_MHz": 0.574}}}, "structure": {"cell": {"a": 10.128, "c": 7.32}, "sites": [["Sr", "2b", "1/3", "2/3", 0.0023], ["Sr", "2b", "1/3", "2/3", 0.5], ["Sr", "6c", 0.0032, 0.2537, 0.2502], ["Cr", "6c", 0.0324, 0.4058, 0.7489], ["Cl", "2a", 0, 0, 0.0066], ["O", "6c", 0.094, 0.3527, 0.9349], ["O", "6c", 0.0985, 0.3588, 0.5626], ["O", "6c", 0.1297, 0.6001, 0.7516], ["O", "6c", 0.1612, 0.6821, 0.2508]], "relaxed_in": "r²SCAN+U (U = 1 eV on Cr)", "starting_structure": "a measured one from the Crystallography Open Database"}, "ground_state": {"method": "r²SCAN+U", "program": "dft", "energy_above_hull_meV_per_atom": 0, "magnetic_order": "ferromagnetic", "kind_of_order_is_decided_in_this_method": false}, "notes_on_the_results": {"notes": ["By Löwdin's projections, Cl's p orbital along the axis of Vzz holds 1.81 electrons, and the two across it 1.83 each on average. These counts move charge from anions to cations, so they compare only between sites with like neighbours, and to about 0.03 electron. In our tests an imbalance of under 0.2 electron followed the gradient poorly.", "Where the asymmetry is near 1, Vzz's sign and axis say little.", "The remaining notes are on the crystal's structure and ground state.", "The magnetic order is undecided, since the lowest states are too close to rank with confidence.", "The electrons with a U may settle in several states, and this is the lowest that a search found in this cell.", "In our tests on oxides of tetravalent or pentavalent Cr, so narrow a gap in r²SCAN with a U was typically a quarter of HSE06's. So it may be several times too narrow, though the only one that we could set against measurement was too wide."]}, "run_times": {"this_property": ["r²SCAN+U single point with electric field gradients (42 atoms, 80 k-points, spin-polarised): 78 s on 16 vCPUs (AMD EPYC).", "r²SCAN+U single point (42 atoms, 80 k-points, spin-polarised): 1.8 min on 16 vCPUs (AMD EPYC).", "Together these used 49 vCPU-minutes."]}}